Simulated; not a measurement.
{"material": "amorphous SiO₂/largely crystalline HfO₂ with an oxide layer of 75% Ce and 25% Lu", "family": "dipole layers between amorphous silica and largely crystalline hafnia", "design": {"dopant": "Lu", "codopant": "Ce", "share": 75}, "added_cations_1e14_per_cm2": {"Ce": 5.44, "Lu": 1.81}, "method": "Learned potentials made this structure. NEP89 quenched the two films, and PET-MAD relaxed them, and then, with every mass set to 25 u, melted the middle of the stack at 5000 K, held it at 3200 K for 4.5 ps, cooled it to 1400 K in 9 ps and then to 100 K, and relaxed it. r²SCAN at 500 eV (PAW, Γ point, dipole correction) then relaxed it for up to 12 steps, towards 0.12 eV/Å. Atoms tagged 0 stayed where the potentials put them, and those tagged 2 moved as one body. The undoped stacks' and crystalline oxides' values were calculated beforehand in the DFT code, with the same PAW files. A threshold shift is the vacuum step of a blank, which is the same stack with a layer of HfO₂, less this stack's.", "check_against_measurements": "This method missed its check: for six elements, differences between mean shifts were 0.32 V off, where 0.25 was allowed and predicting no change gives 0.44. That supports a large change's direction, and not its size. The other quantities are unchecked. No measured shift was compared for Ce. No measured shift was compared for Lu.", "limits": "There is no silicon channel, gate metal or fixed charge, and the layer was put at the interface by hand. The potentials have no explicit long-range electrostatics. PET-MAD's energies favour large dipoles more than r²SCAN's do, so it probably exaggerates differences between layers. The slab's free faces can set its gap. The melt's height is fixed by an assumed volume for each oxide, which the added thickness mostly repeats.", "note": "This is one small glass. Its step scatters from glass to glass by 0.6 to 1.2 V, depending on the layer, so only the mean of many is a prediction. A state's shares are as the DFT code divides it among the atoms, and another division would give other shares.", "zero_of_the_shifts": "The blank only adds HfO₂ to HfO₂, which should shift nothing, yet its vacuum step lies 0.26 ± 0.05 V from that of the stack with no layer, for an unknown cause. So the zero of these shifts is unsure by about that much, and those from the blank were mostly more negative than the measured ones.", "threshold_shift_of_all_cells_V": {"mean": -0.427, "standard_error": 0.062, "cells": 127, "mean_from_the_stack_with_no_layer": -0.159}, "r2SCAN": {"vacuum_step_hafnia_less_silica_eV": -1.506, "slab_gap_eV": 1.606, "highest_filled_state_shares": {"O": 0.92, "Si": 0.02, "Hf": 0.01, "Ce": 0.04, "Lu": 0.01}, "lowest_empty_state_shares": {"O": 0.04, "Si": 0.0, "Hf": 0.0, "Ce": 0.96, "Lu": 0.0}, "threshold_shift_V": -0.065, "largest_force_left_eV_per_angstrom": 0.072, "dopants": {"Ce": {"effective_coordination_number": 4.21, "oxygen_bond_angstrom": 2.176, "share_of_its_oxygens_on_Si": 0.32, "share_of_its_oxygens_on_Hf": 0.6}, "Lu": {"effective_coordination_number": 6.16, "oxygen_bond_angstrom": 2.267, "share_of_its_oxygens_on_Si": 0.23, "share_of_its_oxygens_on_Hf": 0.69}}, "Si_O_Si_bridges": 40, "oxygens_on_one_Si": 16, "O_O_bonds": 0}, "structure_from_the_learned_potentials": {"cell_angstrom": [10.5, 10.5, 29.0], "elements": "O Si Si O O Si Si O O Si O O O O O O Si Si O O O O O Si O O O O O Si O O Si Si Si O O O O O Si O Si O O Si O Si O O O O O O Si Si Si O Si O Si O O O O O Si Si Si O O O O O O O Hf O O Hf Hf O Hf O Hf O O Hf O O O Hf O O Hf O Hf O O Hf O O O O Hf O O O Hf Hf O O O Hf O Hf O Hf O O O Hf O Hf O Hf O O O Hf O O Hf O O Hf O Hf O O O Hf O O O Ce O Ce Ce O O O Ce O Ce O O O O Lu Lu O O Ce O O O", "tags": "01110110100100100000110011110000010110001101001101000110001101001101100012212112121121211212222111121122221221122221211121122112121112212211212211111111111111111111111", "positions_angstrom": [[3.617, 1.126, 7.158], [3.03, 8.257, 17.814], [0.027, 2.849, 10.647], [7.759, 0.958, 9.858], [2.63, 7.328, 5.331], [5.278, 5.04, 13.57], [2.61, 1.368, 11.146], [6.095, 4.151, 5.568], [8.153, 5.219, 10.397], [1.507, 3.139, 5.954], [9.418, 0.23, 5.785], [1.886, 8.265, 9.725], [2.141, 4.634, 5.715], [0.182, 6.115, 5.777], [3.673, 8.522, 19.262], [10.441, 2.784, 5.622], [6.279, 2.517, 5.758], [1.749, 6.162, 6.107], [7.219, 9.412, 6.637], [8.988, 1.961, 7.708], [1.451, 2.506, 11.388], [1.408, 8.43, 17.973], [2.459, 2.173, 5.057], [8.832, 9.543, 6.738], [4.122, 6.151, 13.429], [4.209, 8.428, 10.824], [10.347, 6.64, 10.787], [9.658, 9.226, 19.193], [9.32, 8.074, 6.342], [2.61, 7.685, 8.427], [4.846, 8.746, 6.098], [6.202, 2.205, 7.357], [6.778, 5.261, 6.559], [6.606, 4.934, 10.729], [9.443, 6.507, 6.713], [10.331, 1.481, 9.783], [3.718, 9.226, 16.708], [1.699, 2.822, 7.549], [9.465, 6.393, 8.345], [7.808, 2.2, 5.307], [0.342, 6.786, 12.333], [6.123, 3.462, 10.061], [3.26, 8.761, 5.874], [1.783, 7.862, 12.281], [5.09, 1.649, 5.042], [9.194, 1.832, 6.083], [3.716, 1.732, 12.23], [2.599, 8.71, 11.095], [9.324, 9.931, 8.236], [10.476, 4.207, 9.723], [3.969, 6.852, 8.74], [2.619, 8.9, 7.352], [6.53, 4.688, 8.058], [9.807, 7.706, 13.191], [5.823, 9.577, 14.021], [3.077, 2.262, 8.185], [6.088, 8.315, 7.004], [6.265, 6.781, 6.514], [9.617, 5.607, 9.782], [6.079, 10.381, 15.459], [3.602, 1.123, 5.527], [2.197, 10.269, 11.396], [8.343, 5.433, 6.214], [1.749, 6.509, 7.715], [3.014, 1.504, 9.594], [5.829, 6.319, 10.413], [5.746, 3.326, 8.436], [9.066, 0.901, 8.935], [5.064, 7.532, 9.72], [5.972, 8.356, 8.637], [3.092, 10.142, 5.024], [4.138, 3.494, 8.285], [6.699, 8.217, 14.055], [0.445, 7.897, 21.952], [0.494, 9.648, 23.907], [1.284, 8.607, 15.104], [1.86, 9.647, 22.432], [4.625, 5.922, 19.628], [6.282, 0.078, 12.842], [7.108, 2.64, 22.451], [0.734, 7.865, 19.822], [5.697, 0.895, 21.962], [6.34, 4.526, 19.609], [3.277, 0.926, 18.772], [9.7, 4.391, 23.543], [9.447, 3.045, 11.832], [8.552, 9.644, 23.972], [8.211, 7.791, 18.915], [1.905, 2.653, 20.371], [8.22, 4.39, 22.164], [9.796, 2.52, 15.909], [7.108, 6.141, 22.45], [3.295, 9.645, 23.966], [8.554, 6.144, 23.972], [1.859, 2.646, 22.429], [9.922, 1.883, 19.581], [5.547, 3.991, 16.205], [4.466, 3.466, 19.353], [9.029, 5.284, 14.843], [7.112, 9.642, 22.446], [1.588, 9.672, 20.401], [6.402, 4.876, 17.695], [5.738, 2.64, 23.923], [5.693, 4.39, 21.964], [1.858, 6.147, 22.432], [2.974, 7.897, 22.148], [7.074, 6.361, 20.304], [8.223, 7.892, 22.159], [9.698, 7.893, 23.542], [5.384, 7.754, 19.856], [4.653, 3.626, 14.149], [5.694, 7.886, 21.964], [8.553, 2.64, 23.976], [9.7, 0.893, 23.541], [5.739, 6.138, 23.923], [4.728, 0.511, 16.912], [0.443, 4.395, 21.951], [8.06, 1.298, 15.647], [9.245, 0.189, 12.219], [8.389, 4.15, 19.234], [0.496, 2.646, 23.908], [1.287, 0.96, 19.541], [1.286, 3.977, 17.957], [4.442, 4.394, 23.544], [5.738, 9.642, 23.913], [1.176, 2.566, 16.536], [5.768, 0.689, 18.671], [2.977, 0.894, 22.146], [6.7, 2.536, 20.346], [4.442, 7.893, 23.544], [1.779, 6.082, 20.075], [7.132, 9.339, 20.292], [4.66, 1.636, 20.008], [2.973, 4.399, 22.148], [0.494, 6.144, 23.909], [3.026, 2.265, 14.058], [0.448, 0.9, 21.95], [4.443, 0.893, 23.543], [3.37, 1.621, 15.928], [6.22, 5.428, 14.867], [8.225, 0.892, 22.156], [3.145, 5.014, 18.545], [3.296, 2.645, 23.959], [3.296, 6.147, 23.964], [1.454, 0.96, 13.982], [8.074, 0.792, 19.448], [8.006, 2.344, 13.943], [7.604, 1.498, 11.97], [0.198, 9.891, 13.409], [0.92, 0.826, 17.525], [8.859, 7.814, 16.988], [1.59, 3.458, 14.747], [3.044, 7.623, 14.681], [9.237, 10.193, 15.077], [10.27, 4.259, 19.693], [0.693, 5.401, 12.999], [4.231, 9.198, 13.921], [6.277, 4.696, 12.306], [3.728, 4.18, 16.856], [10.034, 3.732, 13.869], [10.243, 9.519, 16.911], [6.279, 2.158, 16.446], [8.477, 0.429, 17.464], [8.164, 7.013, 14.977], [6.353, 7.916, 18.199], [3.17, 6.718, 17.279], [9.723, 6.566, 19.504]]}, "structure_after_r2SCAN": {"cell_angstrom": [10.5, 10.5, 29.0], "elements": "O Si Si O O Si Si O O Si O O O O O O Si Si O O O O O Si O O O O O Si O O Si Si Si O O O O O Si O Si O O Si O Si O O O O O O Si Si Si O Si O Si O O O O O Si Si Si O O O O O O O Hf O O Hf Hf O Hf O Hf O O Hf O O O Hf O O Hf O Hf O O Hf O O O O Hf O O O Hf Hf O O O Hf O Hf O Hf O O O Hf O Hf O Hf O O O Hf O O Hf O O Hf O Hf O O O Hf O O O Ce O Ce Ce O O O Ce O Ce O O O O Lu Lu O O Ce O O O", "tags": "01110110100100100000110011110000010110001101001101000110001101001101100012212112121121211212222111121122221221122221211121122112121112212211212211111111111111111111111", "positions_angstrom": [[3.617, 1.126, 7.158], [3.674, 7.998, 17.86], [0.139, 2.841, 10.627], [7.845, 0.959, 9.916], [2.63, 7.328, 5.331], [5.594, 4.933, 13.628], [2.717, 1.337, 11.143], [6.095, 4.151, 5.568], [8.231, 5.164, 10.346], [1.507, 3.139, 5.954], [9.418, 0.23, 5.785], [1.924, 8.278, 9.737], [2.141, 4.634, 5.715], [0.182, 6.115, 5.777], [4.342, 8.274, 19.291], [10.441, 2.784, 5.622], [6.279, 2.517, 5.758], [1.749, 6.162, 6.107], [7.219, 9.412, 6.637], [8.988, 1.961, 7.708], [1.547, 2.456, 11.391], [2.049, 8.194, 17.985], [2.459, 2.173, 5.057], [8.832, 9.543, 6.738], [4.409, 6.025, 13.541], [4.288, 8.372, 10.839], [10.42, 6.596, 10.816], [10.318, 9.004, 19.212], [9.32, 8.074, 6.342], [2.61, 7.685, 8.427], [4.846, 8.746, 6.098], [6.202, 2.205, 7.357], [6.778, 5.261, 6.559], [6.688, 4.893, 10.693], [9.443, 6.507, 6.713], [10.398, 1.49, 9.749], [4.295, 8.976, 16.728], [1.699, 2.822, 7.549], [9.465, 6.393, 8.345], [7.808, 2.2, 5.307], [0.546, 6.65, 12.328], [6.145, 3.448, 10.048], [3.26, 8.761, 5.874], [1.936, 7.77, 12.262], [5.09, 1.649, 5.042], [9.194, 1.832, 6.083], [3.892, 1.693, 12.158], [2.696, 8.666, 11.088], [9.324, 9.931, 8.236], [10.578, 4.201, 9.706], [3.969, 6.852, 8.74], [2.619, 8.9, 7.352], [6.53, 4.688, 8.058], [10.082, 7.525, 13.308], [6.268, 9.399, 14.121], [3.077, 2.262, 8.185], [6.088, 8.315, 7.004], [6.265, 6.781, 6.514], [9.692, 5.589, 9.768], [6.603, 10.116, 15.577], [3.602, 1.123, 5.527], [2.33, 10.224, 11.434], [8.343, 5.433, 6.214], [1.749, 6.509, 7.715], [3.043, 1.463, 9.575], [5.88, 6.264, 10.38], [5.746, 3.326, 8.436], [9.109, 0.905, 8.935], [5.106, 7.481, 9.704], [5.972, 8.356, 8.637], [3.092, 10.142, 5.024], [4.138, 3.494, 8.285], [7.11, 8.025, 14.047], [1.154, 7.639, 21.966], [1.202, 9.39, 23.921], [1.679, 8.543, 15.15], [2.568, 9.388, 22.446], [5.268, 5.67, 19.669], [6.633, -0.014, 12.992], [7.817, 2.381, 22.465], [1.39, 7.638, 19.84], [6.406, 0.636, 21.976], [6.969, 4.279, 19.596], [3.913, 0.684, 18.747], [10.409, 4.132, 23.557], [9.6, 3.032, 11.848], [9.261, 9.386, 23.986], [8.873, 7.562, 18.937], [2.67, 2.361, 20.384], [8.928, 4.131, 22.178], [10.27, 2.309, 15.974], [7.817, 5.882, 22.464], [4.004, 9.386, 23.981], [9.263, 5.886, 23.986], [2.568, 2.387, 22.444], [10.565, 1.682, 19.681], [6.027, 3.769, 16.199], [5.117, 3.215, 19.382], [9.423, 5.074, 14.921], [7.82, 9.383, 22.46], [2.269, 9.434, 20.413], [6.943, 4.615, 17.673], [6.447, 2.382, 23.937], [6.401, 4.131, 21.978], [2.567, 5.888, 22.446], [3.683, 7.638, 22.162], [7.737, 6.097, 20.316], [8.932, 7.633, 22.173], [10.407, 7.634, 23.556], [6.049, 7.492, 19.886], [5.031, 3.48, 14.169], [6.403, 7.627, 21.978], [9.262, 2.381, 23.99], [10.409, 0.635, 23.555], [6.448, 5.88, 23.937], [5.213, 0.336, 16.987], [1.152, 4.137, 21.965], [8.519, 1.08, 15.706], [9.555, 0.12, 12.22], [8.993, 3.906, 19.166], [1.204, 2.387, 23.922], [1.912, 0.722, 19.568], [1.818, 3.742, 18.044], [5.15, 4.135, 23.559], [6.446, 9.384, 23.928], [1.644, 2.382, 16.573], [6.381, 0.463, 18.723], [3.685, 0.636, 22.16], [7.358, 2.293, 20.367], [5.15, 7.634, 23.559], [2.434, 5.847, 20.1], [7.807, 9.086, 20.306], [5.267, 1.4, 20.051], [3.681, 4.14, 22.162], [1.203, 5.886, 23.923], [3.408, 2.097, 14.076], [1.156, 0.641, 21.964], [5.152, 0.634, 23.557], [3.845, 1.365, 15.889], [6.587, 5.295, 14.882], [8.934, 0.634, 22.17], [3.755, 4.76, 18.63], [4.005, 2.387, 23.973], [4.004, 5.889, 23.978], [1.763, 0.886, 14.002], [8.678, 0.574, 19.484], [8.444, 2.192, 14.063], [7.89, 1.422, 12.042], [0.492, 9.776, 13.401], [1.495, 0.625, 17.565], [9.496, 7.594, 17.016], [2.043, 3.34, 14.808], [3.442, 7.539, 14.775], [9.651, 9.978, 15.126], [10.855, 4.044, 19.74], [0.94, 5.233, 12.893], [4.66, 9.055, 14.021], [6.485, 4.664, 12.29], [4.25, 3.887, 16.934], [10.432, 3.545, 13.903], [10.847, 9.317, 16.91], [6.716, 1.924, 16.483], [9.077, 0.248, 17.518], [8.566, 6.828, 15.062], [7.006, 7.634, 18.224], [3.788, 6.454, 17.347], [10.372, 6.331, 19.546]]}, "run_times": ["melt and quench of 2 cells with the learned potential PET-MAD, 64 runs (167 atoms): 2,022 to 11,481 s each on 4 vCPUs (AMD EPYC, Intel Xeon).", "r²SCAN relaxation, 128 runs (167 atoms): 419 to 11,751 s each on 16 vCPUs (AMD EPYC, Intel Xeon).", "HSE06 single point, 4 runs (167 atoms): 603 to 1,278 s each on 16 vCPUs (AMD EPYC, Intel Xeon)."]}